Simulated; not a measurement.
{"formula": "IrZn3", "space_group": "I4/mmm", "property": "plasma frequency and Fermi velocity", "method": {"name": "r²SCAN", "program": "The DFT code and BoltzTraP2 26.3.1", "known_error": "In our tests on 28 metals, its plasma frequencies missed the measured ones by 13% in the median and were mostly too high, most of all in the magnets Fe and FeSn, at 1.7 and 2.6 times the measured."}, "notes": ["BoltzTraP2 interpolated the bands from 161 irreducible k-points. The sums over the Fermi surface are at 300 K, without spin–orbit coupling. The plasma frequency is Drude's, unscreened. All electrons are taken to have one mean free path λ, which isn't calculated. Correlations that make electrons heavier are left out."], "structure": {"cell": {"a": 3.785, "c": 15.154}, "sites": [["Ir", "4e", 0, 0, 0.1222], ["Zn", "4c", 0, 0.5, 0], ["Zn", "4d", 0, 0.5, 0.25], ["Zn", "4e", 0, 0, 0.3733]], "relaxed_in": "r²SCAN", "starting_structure": "a calculated one from the Alexandria database"}, "values": {"plasma_frequency_eV": 5.31, "rms_fermi_velocity_1e5_m_per_s": 6.83, "resistivity_times_mean_free_path_1e-16_ohm_m2": 12.6, "lowest_plasma_frequency_eV": 4.56, "highest_plasma_frequency_eV": 5.65, "resistivity_times_mean_free_path_along_best_axis_1e-16_ohm_m2": 11.0, "resistivity_times_mean_free_path_along_worst_axis_1e-16_ohm_m2": 17.5}, "ground_state": {"method": "r²SCAN", "program": "dft", "energy_above_hull_meV_per_atom": 10, "magnetic_order": "none"}, "notes_on_the_results": {"notes": ["The plasma frequency is 5.65 eV in the ab plane and 4.56 along c, with a root mean square of 5.31. On their own k-mesh, these sums have 0.31 states per eV and atom at the Fermi level.", "The resistivity times λ is 11.0 × 10⁻¹⁶ Ω m² in the ab plane and 17.5 along c, with a harmonic mean of 12.6."]}, "run_times": {"this_property": ["r²SCAN single point with band energies, 2 runs (8 atoms, 512 k-points): 22 s (bands at 72 k-points) and 24 s (bands at 161 k-points) on 4 vCPUs (Intel Xeon).", "r²SCAN single point with band energies (8 atoms, 512 k-points, bands at 320 k-points): 18 s on 16 vCPUs (AMD EPYC).", "BoltzTraP2, band interpolation and Boltzmann transport, 2 runs (8 atoms, 5 bands): 15 s (72 irreducible k-points) and 15 s (161 irreducible k-points) on 4 vCPUs (AMD EPYC).", "Together these used 9.9 vCPU-minutes."]}}